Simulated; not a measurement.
{"formula": "Cs2CaPuI6", "space_group": "Fm-3m", "property": "magnetic ground state among collinear orders", "method": {"name": "r²SCAN+rVV10", "program": "dft", "known_error": "On compounds of Ce, Yb and the actinides in our tests, it told rightly whether a magnet has a net moment or is an antiferromagnet in 29 of 41, and gave moments to 30 of 43 that have no magnetic order."}, "notes": ["The moments are spins alone, and a site's is that within a sphere whose radius is about 0.4 of its atom's shortest bond.", "A partly filled 5f shell has several states in r²SCAN, and a calculation can end in one that is up to 0.1 eV per atom above the lowest, with another gap and another ranking of the magnetic orders. In our tests, r²SCAN put plutonium's dihalides, Pu₂Cl₅ and Pu₂Br₅ 50 to 150 meV per atom below mixtures of the metal and the trihalide. That is doubtful, since a study of the phase diagram of Pu and PuCl₃ found no lower chloride (Los Alamos report LADC-5728).", "The moments on plutonium are the spins alone, without the orbital moment, which opposes the spin and is usually as large or larger. The real moments on plutonium, and their order, may be quite different, or they may vanish. With five 5f electrons plutonium's real moment is about 1 μB at most, and with six it is zero, so a larger spin here doesn't mean a larger real moment.", "r²SCAN puts the filled 5f levels of plutonium too high and the empty ones too low, so the real gap may be much wider than r²SCAN's, as it was by 1.5 to 2 eV in our tests of three dioxides. Spin–orbit coupling, which is left out, splits the 5f bands of plutonium, and may change the band gap markedly."], "caution": "Some of these results are doubtful; see the notes after them.", "structure": {"cell": {"a": 12.392}, "sites": [["Cs", "8c", 0.25, 0.25, 0.25], ["Ca", "4a", 0, 0, 0], ["Pu", "4b", 0.5, 0.5, 0.5], ["I", "24e", 0.2463, 0, 0]], "relaxed_in": "r²SCAN+rVV10", "starting_structure": "a calculated one from the Alexandria database"}, "values": {"magnetic_order": "ferromagnetic", "kind_of_order_is_decided_in_this_method": false, "net_moment_μB_per_formula_unit": 6.0, "magnetisation_T": 0.15, "site_moments_μB": {"Pu": 5.59}, "list_of_orders_from_another_structure_or_filling": [{"order": "spins opposed in half of the Pu–Pu pairs at 8.76 Å", "energy_meV_per_magnetic_atom": -141}, {"order": "parallel spins", "energy_meV_per_magnetic_atom": 0}, {"order": "spins opposed in 2/3 of the Pu–Pu pairs at 8.76 Å", "energy_meV_per_magnetic_atom": 3.1}]}, "ground_state": {"method": "r²SCAN+rVV10", "program": "dft", "energy_above_hull_meV_per_atom": 53}, "notes_on_the_results": {"notes": ["Opposed spins lay about as low or lower in the rougher runs, and that order may not have been relaxed in the structure by which parallel spins then gained, so the kind of order isn't decided.", "By their coarse meshes of k-points, the list's energies can be several meV off.", "The runs in the list of orders had another structure, spin state or filling of the orbitals than the ground state, so their energies don't measure the coupling of its spins.", "This is the lowest state found from ten collinear starts. The list's distances and energies, per Pu, are from rougher runs with fewer k-points, on one structure close to the final one. With the two compared states relaxed and with the full k-points, the best other state lies 15.1 meV per Pu higher. In the list, the state at +3.1 is a metal.", "Parallel spins gain 251 meV per Pu on leaving the crystal's symmetry, under which the electrons share a degenerate level's orbitals equally. That comes from filling some of those orbitals rather than others, together with the distortion, and mostly from the filling if the atoms hardly move.", "Spin–orbit coupling, which the search of orders leaves out, splits an f shell's levels by itself, so the real crystal may gain nothing by distorting.", "Its bands and formation energy have no values with spin–orbit coupling, since the further runs for that didn't find the crystal's gap again, even without the coupling.", "The sizes of their spin moments in μB with the coupling, and in brackets without it, are: Pu 5.40 (5.58), net 5.89 (6.00) per formula unit."]}}